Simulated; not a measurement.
{"subject": "Diffusion of one Zn adatom on Ni(111)", "series": ["Adatoms on Ni(111), in which the adatom changes", "Zn adatoms on metals' close-packed faces, in which the substrate's metal changes"], "substrate": "The cell has Ni₆₄ and one adatom, in 10.05 × 10.05 Å at 60°, and is 22.0 Å high. It was cut from the fcc crystal (a = 3.554 Å in RPBE), with close-packed rows along x, and its lowest 32 atoms are held. In RPBE the slab's moments of over 0.3 μB are all parallel. The clean slab was relaxed in each semilocal method, also from one random shake, which found nothing lower by over 0.02 eV. No other reconstruction was tried, whatever the real face does.", "method": {"RPBE": "Plane-wave PAW in the DFT code, with a cutoff of 420 eV (the middle of a smooth one), 3 × 3 k-points centred on Γ, Gaussian smearing of 0.15 eV extrapolated to zero, and a dipole correction. Spin is collinear, with a free moment. Each site and saddle is converged to 0.03 eV/Å on DFT's own forces, and each saddle's DFT curvature along its path is negative or nearly zero, unless a doubt says otherwise. Forces had an SCF tolerance of 1e-6 eV an atom, which is looser than the default. Each energy had the default, and the program's search for lower electronic states. In a magnetic slab that search keeps the order of the slab's moments.", "r²SCAN+rVV10": "Converged in the same way at its own lattice constant (-2.5%), with a cutoff of 510 eV. Its points began at RPBE's, and it had no search of its own for other sites or paths.", "search": "The learned potential PET-OMat-S v1.0.0, corrected to this case's 9 RPBE points, proposed the structures. From 6 unlike places it found 2 sites and traced 1 path between sites, and 4 exchanges with one surface atom, of which DFT followed the lowest if it came within about 0.6 eV of the hops. Every energy here is DFT's, but which sites a saddle joins, and the stability of each point in other directions, rest on that corrected potential. An exchange that DFT didn't follow can still end far below the adatom's lowest site.", "left_out": "The energies have no zero-point or thermal part, and no spin–orbit coupling. The cell is neutral, and the surface has no defects but those named."}, "known_errors": ["Against 87 measured barriers on flat faces, mostly of metals, r²SCAN+rVV10's median error is 26% (0.08 eV), more often too high than too low, which misses our mark of 20%. Between cases that share an adatom or a substrate and differ by over 0.1 eV, it has the right order in 169 of 186 pairs, with a mean error of 47% of the mean difference. The measurements have errors too, and those of different laboratories sometimes differ severalfold. On the 67 that all three have, the median errors are 25% in r²SCAN+rVV10, 26% in PBEsol and 19% in RPBE.", "Against 26 measured adsorption energies of metal atoms, nearly all on metals, r²SCAN+rVV10's median error is 26% (0.53 eV; always guessing the measured median gives 15%), and it binds too strongly in 21. That misses our mark of 10%.", "A harder search from other starts, begun on another potential, was made for 24 random cases of this sort. It changed none of 31 barriers by over 0.03 eV, and 2 more had a value in only one of the searches. Rearranged structures are only met by chance, and it met one over 0.1 eV below the usual search's lowest in 1 of those cases. In one its lowest site was 1.6 eV (20%) higher.", "In 15 random cases on flat metals, two more layers with a finer k-mesh and more vacuum changed barriers by a mean of 0.01 eV (2% of their mean size) and at most 0.03 eV, and adsorption energies by a mean of 0.04 eV (1% or less of their mean size) and at most 0.14 eV. In 1 case the larger cell gave no barrier. In one more the two cells' lowest sites were unlike structures, 2.8 eV apart.", "In 11 random cases on flat metals, a wider cell changed barriers by a mean of 0.01 eV (3% of their mean size) and at most 0.07 eV, and adsorption energies by a mean of 0.04 eV (1% of their mean size) and at most 0.11 eV. In one more the two cells' lowest sites were unlike structures, 1.1 eV apart."], "meanings": "An adsorption energy is from the clean slab and the free atom, and is negative where the atom binds. A barrier for hopping is the highest saddle on the lowest route that was found from the adatom's lowest site to a copy of it, less that site's energy. A structure counts as rearranged, and not as a site, if an atom of the slab has left its place, or if the adatom lies over 2 Å below where it would touch the slab from above (by covalent radii).", "energies_eV": {"barrier for hopping, in the easiest direction": {"RPBE": 0.055, "r²SCAN+rVV10": 0.072}, "adsorption energy": {"RPBE": -1.098, "r²SCAN+rVV10": -1.862}}, "rates_per_second": {"about": "At 25, 100, 250 and 400 °C, for crossing one copy of that saddle from the site that its barrier counts from, by transition-state theory with no tunnelling or recrossing. Every method takes RPBE's prefactors, which treat the adatom alone, on a held slab, as a quantum harmonic oscillator. The prefactors haven't been checked against measurements, and an error of 0.1 eV in a barrier changes a rate 49-fold at 25 °C and 5.6-fold at 400 °C.", "hopping, in the easiest direction": {"prefactor": "1.5e12, 1.5e12, 1.5e12, 1.5e12 (from vibrations of 2.0, 2.0 and 4.6 THz at the site, and 2.6 and 4.7 THz across the saddle)", "RPBE": "1.7e11, 2.6e11, 4.3e11, 5.6e11", "r²SCAN+rVV10": "8.8e10, 1.5e11, 2.9e11, 4.2e11"}}, "routes_in_RPBE": {"barrier for hopping, in the easiest direction": "Routes of this height span the whole plane. On the corrected potential one of them has 2 moves, of 1.5 and 1.5 Å, and advances by (-2.5, 0.0) Å."}, "sites_and_saddles_in_RPBE": {"lowest site": {"place": "an hcp hollow (above an atom of the second layer)", "nearest_neighbours_A": "3 Ni at 2.46", "height_over_the_clean_slab's_outermost_atom_A": 1.97, "most_displaced_atom_of_the_slab": "Ni, by 0.03 Å", "adatom's_Bader_charge_e": 0.23, "adatom's_Hirshfeld_moment_muB_along_the_top_layer's": 0.0, "change_in_the_work_function_eV": -0.47, "atoms_around_the_adatom_A": "Zn 0.00 0.00 0.00; Ni 1.28 0.74 -1.96; Ni 0.00 -1.48 -1.96; Ni -1.28 0.74 -1.96; Ni 0.00 2.91 -1.95; Ni 2.52 -1.45 -1.95; Ni -2.52 -1.45 -1.95; Ni 0.00 0.00 -4.00"}, "saddle of the hop": {"energy_over_the_lowest_site_eV": 0.055, "place": "a bridge", "nearest_neighbours_A": "2 Ni at 2.39", "height_over_the_clean_slab's_outermost_atom_A": 1.99, "most_displaced_atom_of_the_slab": "Ni, by 0.05 Å", "adatom's_Bader_charge_e": 0.23, "adatom's_Hirshfeld_moment_muB_along_the_top_layer's": 0.0, "change_in_the_work_function_eV": -0.48, "adatom's_rough_share_of_the_motion_along_the_path": 0.99, "atoms_around_the_adatom_A": "Zn 0.00 0.00 0.00; Ni -1.30 -0.02 -2.01; Ni 1.31 -0.02 -2.01; Ni 0.00 2.14 -1.94; Ni 0.00 -2.18 -1.94; Ni -2.52 2.16 -1.98; Ni 2.52 2.16 -1.98; Ni -2.52 -2.21 -1.98; Ni 2.53 -2.21 -1.98; Ni 0.00 -0.75 -4.02"}, "other site 1": {"energy_over_the_lowest_site_eV": 0.008, "place": "an fcc hollow (above no atom of the second layer)", "nearest_neighbours_A": "3 Ni at 2.46", "height_over_the_clean_slab's_outermost_atom_A": 1.98, "most_displaced_atom_of_the_slab": "Ni, by 0.03 Å", "adatom's_Bader_charge_e": 0.23, "adatom's_Hirshfeld_moment_muB_along_the_top_layer's": 0.0, "change_in_the_work_function_eV": -0.48, "atoms_around_the_adatom_A": "Zn 0.00 0.00 0.00; Ni 1.27 -0.74 -1.97; Ni 0.00 1.48 -1.96; Ni -1.28 -0.74 -1.97; Ni 0.00 -2.90 -1.96; Ni 2.51 1.46 -1.96; Ni -2.52 1.46 -1.96"}}, "clean_surface": {"work_function_eV": {"RPBE": 4.86, "r²SCAN+rVV10": 4.98}, "top_layer's_d_band_centre_from_the_Fermi_level_eV": {"RPBE": {"Ni": -1.41}}, "largest_Hirshfeld_moment_of_an_atom_muB": {"RPBE": 0.71, "r²SCAN+rVV10": 0.84}}, "free_atom": {"moment_muB": {"RPBE": 0.0, "r²SCAN+rVV10": 0.0}}, "run_times": ["r²SCAN+rVV10 relaxation of a bulk metal in the DFT code (1 atoms): 9 s on 8 vCPUs (AMD EPYC).", "r²SCAN+rVV10 relaxation of a clean slab (64 atoms): 390 s on 16 vCPUs (AMD EPYC).", "RPBE relaxation of a bulk metal in the DFT code (1 atoms): 8 s on 8 vCPUs (AMD EPYC).", "RPBE relaxation of a clean slab, 2 runs (64 atoms): 31 to 157 s each on 16 vCPUs (AMD EPYC).", "search for sites and paths on the learned potential PET-OMat-S v1.0.0 (65 atoms): 118 s on 8 vCPUs (AMD EPYC).", "RPBE single points that steer the search in the DFT code, 3 runs (65 atoms): 76 to 169 s each on 16 vCPUs (AMD EPYC).", "search for sites and paths on the learned potential PET-OMat-S v1.0.0, corrected to the DFT points so far, 2 runs (65 atoms): 124 to 338 s each on 8 vCPUs (AMD EPYC).", "RPBE points that settle a minimum, and its search for lower states, in the DFT code, 2 runs (65 atoms): 318 to 883 s each on 16 vCPUs (AMD EPYC, Intel Xeon).", "RPBE points that settle a saddle, and its search for lower states, in the DFT code (65 atoms): 1,399 s on 16 vCPUs (Intel Xeon).", "RPBE single point of a clean slab, with the search for lower states, in the DFT code (64 atoms): 146 s on 16 vCPUs (AMD EPYC).", "RPBE states of a free atom in the DFT code (1 atoms): 7 s on 8 vCPUs (AMD EPYC).", "RPBE single points for the adatom's vibrations in the DFT code, 2 runs (65 atoms): 232 to 437 s each on 16 vCPUs (AMD EPYC, Intel Xeon).", "r²SCAN+rVV10 single point of a clean slab, with the search for lower states, in the DFT code (64 atoms): 299 s on 16 vCPUs (AMD EPYC).", "r²SCAN+rVV10 states of a free atom in the DFT code (1 atoms): 29 s on 8 vCPUs (AMD EPYC).", "r²SCAN+rVV10 points that settle a minimum, and its search for lower states, in the DFT code, 2 runs (65 atoms): 431 to 1,114 s each on 16 vCPUs (AMD EPYC, Intel Xeon).", "r²SCAN+rVV10 points that settle a saddle, and its search for lower states, in the DFT code (65 atoms): 754 s on 16 vCPUs (AMD EPYC)."]}